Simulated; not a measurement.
{"formula": "C16H18CuO10", "space_group": "P-1", "property": "refractive index and optical absorption", "method": {"name": "r²SCAN+rVV10 by independent particles, moved to HSE06's gap, without excitons, local fields, phonons or spin–orbit coupling", "program": "dft", "known_error": "We have no test on magnets, and in our tests on 54 other crystals with direct gaps over 1.2 eV, it missed the refractive index measured below the gap by 3% on average."}, "notes": ["In a magnet one shift for all transitions is crude, and those within an ion's own shell, which colour many such crystals, are missing. Local fields, which are strong in a molecule or a molecular ion, would lower the index most along its bonds, and can halve the birefringence, though they hardly changed a carbonate's.", "The onsets share the error of HSE06's gap. In our tests on nine magnetic oxides of copper, HSE06's gap was always wider than the measured one, by 1.4 eV on average.", "The remaining notes are on the crystal's structure and ground state.", "r²SCAN binds monovalent Cu in oxides too weakly against divalent Cu and the metal, by about 0.1 eV for each Cu atom in our test against measurement. So it makes Cu₂O unstable against CuO and Cu, though the real one is stable.", "Without a U, the gap in r²SCAN+rVV10 of a compound with moments on an open d shell can be several times too narrow.", "r²SCAN+rVV10 can choose the wrong magnetic order, or give one to a crystal that really has none."], "caution": "The crystal's structure or ground state is in some doubt; see the notes after the results.", "structure": {"cell": {"a": 6.994, "b": 7.291, "c": 9.723, "alpha": 69.09, "beta": 83.21, "gamma": 61.45}, "sites": [["Cu", "1a", 0, 0, 0], ["H", "2i", 0.1902, 0.4924, 0.4393], ["H", "2i", 0.2146, 0.189, 0.1284], ["H", "2i", 0.228, 0.1521, 0.6459], ["H", "2i", 0.2667, 0.8433, 0.3341], ["H", "2i", 0.2765, 0.7852, 0.7365], ["H", "2i", 0.27, 0.4061, 0.9297], ["H", "2i", 0.3051, 0.0935, 0.9098], ["H", "2i", 0.3405, 0.4067, 0.7691], ["H", "2i", 0.4094, 0.8468, 0.0258], ["C", "2i", 0.1576, 0.572, 0.1469], ["C", "2i", 0.2007, 0.3609, 0.2715], ["C", "2i", 0.2051, 0.3511, 0.4171], ["C", "2i", 0.224, 0.1772, 0.2416], ["C", "2i", 0.2285, 0.1603, 0.5322], ["C", "2i", 0.2504, 0.9859, 0.3558], ["C", "2i", 0.2516, 0.9778, 0.5019], ["C", "2i", 0.2785, 0.7777, 0.6245], ["O", "2i", 0.1088, 0.7425, 0.1814], ["O", "2i", 0.1601, 0.5824, 0.0157], ["O", "2i", 0.2914, 0.9544, 0.9472], ["O", "2i", 0.3033, 0.6089, 0.6079], ["O", "2i", 0.3527, 0.3063, 0.8719]], "relaxed_in": "r²SCAN+rVV10", "starting_structure": "a measured one from the Crystallography Open Database"}, "values": {"refractive_index_at_long_wavelengths": 1.73, "electronic_permittivity": 3.01, "refractive_index_at_589_nm": 1.78, "refractive_index_at_589_nm_by_polarisation": {"nearly perpendicular to the bc plane": 1.52, "at 17° from c": 1.79, "at 38° from b": 1.98}, "birefringence_at_long_wavelengths": 0.405, "birefringence_at_589_nm": 0.455, "abbe_number": 24, "onset_of_direct_absorption_at_1_per_μm_eV": 4.58, "onset_above_band_gap_eV": 0.69, "onset_of_direct_absorption_at_10_per_μm_eV": 4.78, "direct_absorption_at_589_nm_per_μm": 0, "efficiency_of_an_ideal_solar_cell_0.5_μm_thick_by_direct_absorption_percent": 0.0}, "ground_state": {"method": "r²SCAN+rVV10", "program": "dft", "energy_above_hull_meV_per_atom": 171, "magnetic_order": "ferromagnetic", "kind_of_order_is_decided_in_this_method": false}, "notes_on_the_results": {"notes": ["Every transition is moved up by 1.61 eV, which makes the least direct gap 3.94 eV, as in HSE06. The band gap in HSE06 is 3.89 eV, and without a phonon or the flip of a spin nothing is absorbed between the two.", "The transition across r²SCAN+rVV10's least direct gap, at Γ, is forbidden or nearly so: its Kane energy 2|p|²/m is under 0.01 eV. The first transition at that point whose mean Kane energy is 1 eV or more lies 1.06 eV higher.", "Direct absorption that is under 1 per μm, but can still matter in a thick piece, begins at the least direct gap of 3.94 eV.", "Some polarisation reaches 1 per μm at 4.55 eV, and at 4.68 eV all of them do, a spread of 0.13 eV. The first polarisation lies at 58° from b and the last at 34° from b, 88° apart.", "Up to 11 eV, the mean ε₂, smoothed by 0.1 eV, has peaks of 6.1 at 5.5 eV, 3.0 at 7.3 eV and 1.8 at 9.3 eV.", "The remaining notes are on the crystal's structure and ground state.", "Its volume ends 8% smaller than in the measured structure from which it began. The calculation leaves out thermal and zero-point expansion.", "The magnetic order is undecided, since the lowest states are too close to rank with confidence."]}, "run_times": {"this_property": ["HSE06 single point with band energies (45 atoms, 18 k-points, bands at 8 k-points, spin-polarised): 95 s on 16 vCPUs (Intel Xeon).", "r²SCAN+rVV10 single point with independent-particle optics (45 atoms, 120 k-points, 184 bands, k·p interpolation between the k-points, spin-polarised): 3.0 min on 16 vCPUs (Intel Xeon).", "r²SCAN+rVV10 single point with independent-particle optics (45 atoms, 120 k-points, 1 k-point for the optics, 58 empty bands, spin-polarised): 1.7 min on 16 vCPUs (Intel Xeon).", "Together these used 1.7 vCPU-hours."]}}